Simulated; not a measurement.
{"formula": "Cu2HgGeSe2S2", "space_group": "Fmm2", "property": "Seebeck coefficient against doping and temperature", "of": {"carriers": "holes"}, "method": {"name": "Boltzmann equation at a constant relaxation time, on r²SCAN's bands with spin–orbit coupling", "program": "The DFT code and BoltzTraP2 26.3.1", "known_error": "In our tests on 18 doped crystals with gaps under 1 eV in r²SCAN, it missed 76 measured coefficients by 24 μV/K in the median, and nine in ten by under 100."}, "notes": ["BoltzTraP2 interpolated the bands from 332 k-points that symmetry leaves distinct, and misses further points near the edges by about 1 meV.", "The undoped values hang on the gap, and the coefficient above all on the assumption that electrons and holes have the same relaxation time.", "Each mass is that of one parabolic band with as many holes and the same conductivity or Seebeck coefficient. Those are of the holes alone, and count the undoped crystal's own among them.", "The values without an axis are for grains of all orientations side by side.", "While one sign of carrier conducts, the coefficient depends on how the relaxation time changes with energy, and not on its length. The second set of values has scattering in proportion to the density of states, which in doped crystals missed measurements by more, nearly always falling short, and sometimes had the wrong sign.", "Doping only moves the Fermi level in the static crystal's bands, which is crude at 10²¹ per cm³. Phonon drag and polarons are left out, and whether the crystal can be so doped or so heated isn't calculated.", "The remaining notes are on the crystal's structure and ground state.", "r²SCAN puts Cu's and Ag's filled d levels too high, so such a compound's gap is typically 0.6 to 1.1 eV too narrow, and can close."], "caution": "Some of these results are doubtful; see the notes after them.", "structure": {"cell": {"a": 7.966, "b": 8.006, "c": 10.794}, "sites": [["Cu", "8b", 0.25, 0.25, 0], ["Hg", "4a", 0, 0, 0.2334], ["Ge", "4a", 0, 0, 0.7306], ["Se", "8c", 0, 0.2288, 0.8725], ["S", "8d", 0.2246, 0, 0.6008]], "relaxed_in": "r²SCAN", "starting_structure": "a calculated one from the Open Quantum Materials Database"}, "values": {"net_doping_per_cm3": [1e+18, 1e+19, 1e+20, 1e+21], "seebeck_coefficient_microvolt_per_K": {"300 K": [443, 381, 207, 71], "600 K": [-97, 202, 296, 133], "900 K": [-93, -30, 290, 175]}, "seebeck_coefficient_with_scattering_by_density_of_states_microvolt_per_K": {"300 K": [-378, 184, 122, 35], "600 K": [-153, -223, -33, 66], "900 K": [-96, -116, -188, 48]}, "seebeck_coefficient_by_axis_microvolt_per_K": {"a": {"300 K": [470, 373, 203, 74], "600 K": [-70, 248, 300, 139], "900 K": [-80, -3, 305, 180]}, "b": {"300 K": [431, 395, 214, 73], "600 K": [-112, 180, 301, 136], "900 K": [-106, -46, 289, 184]}, "c": {"300 K": [424, 380, 203, 67], "600 K": [-106, 174, 287, 122], "900 K": [-94, -40, 270, 161]}}, "conductivity_over_relaxation_time_1e18_per_ohm_m_s": {"300 K": [0.034, 0.29, 2.9, 28], "600 K": [0.54, 0.46, 2.8, 26], "900 K": [1.9, 1.6, 2.8, 23]}, "conductivity_over_relaxation_time_by_axis_1e18_per_ohm_m_s": {"a": {"300 K": [0.039, 0.34, 3.3, 31], "600 K": [0.5, 0.49, 3.2, 30], "900 K": [1.8, 1.6, 3.2, 27]}, "b": {"300 K": [0.029, 0.24, 2.5, 25], "600 K": [0.54, 0.44, 2.5, 24], "900 K": [1.9, 1.6, 2.6, 22]}, "c": {"300 K": [0.034, 0.29, 2.9, 26], "600 K": [0.58, 0.47, 2.7, 23], "900 K": [1.9, 1.6, 2.6, 20]}}, "undoped_seebeck_coefficient_microvolt_per_K": {"300 K": -248, "600 K": -121, "900 K": -100}, "undoped_seebeck_coefficient_with_scattering_by_density_of_states_microvolt_per_K": {"300 K": -304, "600 K": -141, "900 K": -93}, "undoped_seebeck_coefficient_by_axis_microvolt_per_K": {"a": {"300 K": -212, "600 K": -101, "900 K": -88}, "b": {"300 K": -268, "600 K": -133, "900 K": -111}, "c": {"300 K": -258, "600 K": -126, "900 K": -99}}, "undoped_conductivity_over_relaxation_time_1e18_per_ohm_m_s": {"300 K": 0.036, "600 K": 0.6, "900 K": 1.9}, "undoped_conductivity_over_relaxation_time_by_axis_1e18_per_ohm_m_s": {"a": {"300 K": 0.031, "600 K": 0.55, "900 K": 1.9}, "b": {"300 K": 0.035, "600 K": 0.6, "900 K": 1.9}, "c": {"300 K": 0.041, "600 K": 0.64, "900 K": 1.9}}, "undoped_carriers_of_each_sign_per_cm3": {"300 K": 1.2e+17, "600 K": 2.7e+18, "900 K": 1.1e+19}, "fermi_level_below_the_valence_band_top_eV": {"300 K": [-0.09, -0.03, 0.04, 0.18], "600 K": [-0.2, -0.14, -0.02, 0.15], "900 K": [-0.27, -0.23, -0.1, 0.12]}, "conductivity_mass_in_electron_masses": {"300 K": [0.96, 0.96, 0.98, 1.0], "600 K": [1.0, 1.0, 1.0, 1.1], "900 K": [1.1, 1.1, 1.1, 1.2]}, "seebeck_mass_in_electron_masses": {"300 K": [1.9, 2.0, 2.2, 2.5], "600 K": [2.3, 2.3, 2.4, 2.6], "900 K": [2.5, 2.5, 2.5, 2.6]}, "highest_power_factor_over_relaxation_time_1e10_W_per_m_K2_s": {"300 K": 16, "600 K": 45, "900 K": 71}, "doping_at_that_power_factor_per_cm3": {"300 K": 4e+20, "600 K": 1e+21, "900 K": 1e+21}, "seebeck_coefficient_at_that_power_factor_microvolt_per_K": {"300 K": 119, "600 K": 133, "900 K": 175}, "gap_of_these_bands_eV": 0.19}, "ground_state": {"method": "r²SCAN", "program": "dft", "energy_above_hull_meV_per_atom": 23, "magnetic_order": "none"}, "notes_on_the_results": {"notes": ["The undoped crystal's own electrons and holes change the coefficient by 10 μV/K or more up to 10¹⁸ per cm³ at 300 K, up to 10¹⁹ at 600 K and up to 10²⁰ at 900 K, and the second set's often at heavier doping and lower temperature too. Those values, of which some even have their sign reversed, hang on the gap, and on giving electrons and holes the same relaxation time. r²SCAN usually makes a gap too narrow. HSE06 gives these bands a gap of 0.81 eV.", "The bands have a gap of 0.19 eV, against a gap of 0.22 eV without spin–orbit coupling.", "Within 0.3 eV of their top, the valence bands have maxima at a point near k = (0.06, 0, 0) (one valley, in one spin–orbit branch), at Γ (one valley, 0.13 eV lower) and at the zone-boundary point k = (0, 1, 0) (one valley, 0.25 eV lower). Here k is in the reciprocal axes of the conventional cell. Valleys with a barrier of under 15 meV between them count as one. Where the coupling parts the spins, a valley that is named for a point may lie beside it.", "The highest power factor is sought among the dopings of 10¹⁷ to 10²¹ per cm³ that give the coefficient the carriers' own sign, and leave the Fermi level within 0.5 eV of the gap. At 600 and 900 K it is still rising at one of those limits."]}, "run_times": {"this_property": ["r²SCAN+SOC single point with band energies, 4 runs (8 atoms, 5×5×5 k-mesh): from 19 s (bands at 25 k-points) to 42 s (bands at 147 k-points) on 16 vCPUs (AMD EPYC), summing to 2.0 min.", "BoltzTraP2, band interpolation and Boltzmann transport (8 atoms, 12 bands, 332 irreducible k-points): 15 s on 4 vCPUs (Intel Xeon).", "BoltzTraP2, band interpolation and search for valleys (8 atoms, 12 bands, 332 irreducible k-points): 14 s on 4 vCPUs (Intel Xeon).", "Together these used 34 vCPU-minutes."]}}